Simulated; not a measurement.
{"formula": "Ba3Rh4Sn4", "space_group": "I-43m", "property": "plasma frequency and Fermi velocity", "method": {"name": "r²SCAN", "program": "The DFT code and BoltzTraP2 26.3.1", "known_error": "In our tests on 28 metals, its plasma frequencies missed the measured ones by 13% in the median and were mostly too high, most of all in the magnets Fe and FeSn, at 1.7 and 2.6 times the measured."}, "notes": ["BoltzTraP2 interpolated the bands from 84 irreducible k-points. The sums over the Fermi surface are at 300 K, without spin–orbit coupling. The plasma frequency is Drude's, unscreened. All electrons are taken to have one mean free path λ, which isn't calculated. Correlations that make electrons heavier are left out."], "structure": {"cell": {"a": 8.261}, "sites": [["Ba", "6b", 0, 0.5, 0.5], ["Rh", "8c", 0.1239, 0.1239, 0.1239], ["Sn", "8c", 0.3094, 0.3094, 0.3094]], "relaxed_in": "r²SCAN", "starting_structure": "a calculated one, made by putting other elements into a structure from the Materials Project or the Crystallography Open Database and relaxing it with the learned potential PET-OMat"}, "values": {"plasma_frequency_eV": 2.09, "rms_fermi_velocity_1e5_m_per_s": 2.97, "resistivity_times_mean_free_path_1e-16_ohm_m2": 38.0}, "ground_state": {"method": "r²SCAN", "program": "dft", "energy_above_hull_meV_per_atom": 3, "magnetic_order": "none"}, "notes_on_the_results": {"notes": ["On their own k-mesh, these sums have 0.49 states per eV and atom at the Fermi level."]}, "run_times": {"this_property": ["r²SCAN single point with band energies, 2 runs (11 atoms, 6×6×6 k-mesh): 18 s (bands at 20 k-points) and 23 s (bands at 35 k-points) on 4 vCPUs (AMD EPYC).", "r²SCAN single point with band energies, 3 runs (11 atoms, 6×6×6 k-mesh): from 15 s (bands at 84 k-points) to 50 s (bands at 320 k-points) on 16 vCPUs (AMD EPYC), summing to 1.9 min.", "BoltzTraP2, band interpolation and Boltzmann transport, 3 runs (11 atoms, 5 bands): from 2 s (20 irreducible k-points) to 2 s (84 irreducible k-points) on 4 vCPUs (AMD EPYC), summing to 6 s.", "Together these used 34 vCPU-minutes."]}}